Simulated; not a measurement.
{"formula": "YNi6Si4", "space_group": "P-6m2", "property": "surface energy and work function", "of": {"face": "(1 0 -1 0)", "terminations": ["half a plane of Y, with 2 Ni at 1.16 Å beneath it as cut", "half a plane of Y, with Ni at 0.40 Å beneath it as cut"]}, "method": {"name": "r²SCAN on a slab", "program": "dft", "known_error": "In our r²SCAN tests, work functions were 0.2 eV too low on average and up to 0.7 (37 faces of 16 crystals), and five elements' mean surface energies within 21% of measurement; compounds' are untested."}, "notes": ["The slab has no spin, so any moment that Ni would take up at the face is left out.", "The surface stress is rough: in our test on one face of a metal, it went from 0.8 to 1.9 N/m with the mesh and the thickness.", "The cut leaves half of one plane on each side, and a face that ends in a whole plane can have very different values.", "The cut breaks 24.9 Y–Ni (2.97 to 3.30 Å), 16.6 Ni–Ni (2.72 Å), 12.4 Ni–Si (2.28 to 2.29 Å) and 12.4 Y–Si (2.90 Å) bonds per nm², for the two new faces together.", "The slab's two sides differ, so its energy and stress are their means, and any pair of numbers is in the order of the terminations.", "The slab is bare and stoichiometric. A learned potential (PET-OMat) chose its cut and starting positions, from which r²SCAN relaxed it, with its middle held. A reconstruction may have been missed, and no other thickness was tried."], "structure": {"cell": {"a": 6.552, "c": 3.681}, "sites": [["Y", "1a", 0, 0, 0], ["Ni", "3j", 0.5352, 0.4648, 0], ["Ni", "3k", 0.2049, 0.7951, 0.5], ["Si", "1c", "1/3", "2/3", 0], ["Si", "3k", 0.8028, 0.1972, 0.5]], "relaxed_in": "r²SCAN", "starting_structure": "a calculated one from the Alexandria database", "slab": {"atoms": 44, "thickness_A": 11.3, "surface_cell": {"a": 3.68, "b": 13.1, "gamma": 90.0}}}, "values": {"mean_surface_energy_J_per_m2": 2.11, "work_function_eV": [3.42, 3.51], "mean_tensile_surface_stress_averaged_over_directions_N_per_m": 1.3, "outer_atoms_move_out_from_slab_middle_A": [{"Y": -0.21}, {"Y": -0.2}]}, "ground_state": {"method": "r²SCAN", "program": "dft", "energy_above_hull_meV_per_atom": 4, "magnetic_order": "none"}, "notes_on_the_results": {"notes": ["Another cut of this face gives 2.1 J/m², as the mean of its two sides."]}, "run_times": {"this_property": ["The learned potential PET-OMat, first guess at the structure, which DFT may not use (11 atoms): 12 s on 4 vCPUs (Intel Xeon).", "The learned potential PET-OMat, screening and relaxations of candidate slabs, 3 runs (at most 112 atoms): from 22 s (1 face) to 2.9 min (11 faces) on 16 vCPUs, summing to 4.5 min.", "r²SCAN relaxation in a fixed cell (55 atoms, 36 k-points, cell with vacuum, 5 steps): 1.8 min on 16 vCPUs (AMD EPYC).", "r²SCAN single point (55 atoms, 81 k-points, cell with vacuum): 2.5 min on 16 vCPUs (AMD EPYC).", "r²SCAN single point, 2 runs (11 atoms): 23 s (1,458 k-points) and 6.9 min (2,349 k-points) on 4 vCPUs.", "r²SCAN relaxation in a fixed cell, 3 runs (cell with vacuum): from 33 s (33 atoms, 36 k-points, 4 steps) to 59 s (44 atoms, 30 k-points, 5 steps) on 16 vCPUs (Intel Xeon), summing to 2.2 min.", "r²SCAN single point, 4 runs: from 35 s (33 atoms, 81 k-points, cell with vacuum) to 1.8 min (22 atoms, 900 k-points) on 16 vCPUs (Intel Xeon), summing to 4.8 min.", "r²SCAN single point (11 atoms, 1,620 k-points): 3.2 min on 4 vCPUs (Intel Xeon).", "Together these used 4.9 vCPU-hours.", "These runs were for 4 cuts of its faces together."]}}